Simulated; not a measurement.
{"formula": "SnF3", "space_group": "C2/c", "property": "refractive index and optical absorption", "method": {"name": "r²SCAN by independent particles, moved to HSE06's gap, without excitons, local fields, phonons or spin–orbit coupling", "program": "dft", "known_error": "In our tests on 54 crystals with direct gaps over 1.2 eV, it missed the refractive index measured below the gap by 3% on average, while Abbe numbers were about a quarter too high, and absorption near the edge was often only half the measured."}, "notes": ["The onsets rest on HSE06's gap, which is too narrow in such halides, and leave out excitons, which lower a real edge and so take back part of that error. In our tests on five, that gap lay from 1.5 eV under the measured edge of absorption to 0.3 above it.", "Coordinates of k are in the reciprocal axes of the conventional cell.", "The remaining notes are on the crystal's structure and ground state.", "The gap of a halide in r²SCAN is typically 25 to 35% too narrow, by our tests."], "values": {"refractive_index_at_long_wavelengths": 1.62, "electronic_permittivity": 2.62, "refractive_index_at_589_nm": 1.65, "refractive_index_at_589_nm_by_polarisation": {"along b": 1.63, "at 6° from c": 1.65, "nearly perpendicular to the bc plane": 1.66}, "birefringence_at_long_wavelengths": 0.025, "birefringence_at_589_nm": 0.029, "abbe_number": 31, "onset_of_direct_absorption_at_1_per_μm_eV": 5.15, "onset_above_band_gap_eV": 0.2, "onset_of_direct_absorption_at_10_per_μm_eV": 5.3, "direct_absorption_at_589_nm_per_μm": 0, "efficiency_of_an_ideal_solar_cell_0.5_μm_thick_by_direct_absorption_percent": 0.0}, "structure": {"cell": {"a": 10.031, "b": 5.087, "c": 10.142, "beta": 103.63}, "sites": [["Sn", "4c", 0.25, 0.25, 0], ["Sn", "4e", 0, 0.2386, 0.25], ["F", "8f", 0.0885, 0.4227, 0.8747], ["F", "8f", 0.14, 0.0665, 0.4917], ["F", "8f", 0.1833, 0.3703, 0.1594]], "relaxed_in": "r²SCAN", "starting_structure": "a guess, made by putting other elements into another crystal's structure, and relaxing or resizing it with learned potentials"}, "ground_state": {"method": "r²SCAN", "program": "dft", "energy_above_hull_meV_per_atom": 0, "magnetic_order": "none"}, "notes_on_the_results": {"notes": ["Every transition is moved up by 0.82 eV, which makes the least direct gap 4.95 eV, as in HSE06. That is also its band gap.", "The transition across r²SCAN's least direct gap, at the zone-boundary point k = (1, 0, 0), is forbidden or nearly so: its Kane energy 2|p|²/m is under 0.01 eV. The first transition at that point whose mean Kane energy is 1 eV or more lies 0.20 eV higher.", "Some polarisation reaches 1 per μm at 5.13 eV, and at 5.31 eV all of them do, a spread of 0.18 eV. The first polarisation lies nearly perpendicular to the bc plane and the last along b, 90° apart.", "Up to 12 eV, the mean ε₂, smoothed by 0.1 eV, has peaks of 3.8 at 5.6 eV, 3.3 at 7.5 eV, 2.9 at 8.3 eV and 2.1 at 10.7 eV."]}, "run_times": {"this_property": ["HSE06 single point with band energies (16 atoms, 24 k-points, bands at 4 k-points): 15 s on 16 vCPUs (AMD EPYC).", "r²SCAN single point with independent-particle optics (16 atoms, 72 k-points, 36-point k-mesh for the optics, 123 bands, k·p interpolation between the k-points): 50 s on 4 vCPUs (AMD EPYC).", "r²SCAN single point with independent-particle optics (16 atoms, 72 k-points, 1 k-point for the optics, 30 empty bands): 19 s on 4 vCPUs (AMD EPYC).", "Together these used 8.6 vCPU-minutes."]}}